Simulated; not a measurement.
{"formula": "Ti5GaSi2", "space_group": "I4/mcm", "property": "magnetic moments under pressure", "method": {"name": "r²SCAN, from cells of slightly less and more volume with the shape and atoms relaxed, at 0 K", "program": "dft", "known_error": "In our tests of r²SCAN on three strongly magnetic metals, the net moment's fall with pressure was within 12% of the measured one in two of them, but three times too small in YFe₂, and in 29 crystals whose d ln m/d ln V was 1 or more, another meta-GGA found no magnetic order in half, and typically differed by a factor of two in the rest."}, "notes": ["The remaining notes are on the crystal's structure and ground state.", "r²SCAN can give a metal moments that are too large, or that the real one lacks, and can choose the wrong order."], "values": {"log_moment_slope_with_log_volume": 2.55, "hydrostatic_bulk_modulus_GPa": 128}, "structure": {"cell": {"a": 6.618, "c": 11.503}, "sites": [["Ti", "4c", 0, 0, 0], ["Ti", "16l", 0.1667, 0.6667, 0.1491], ["Ga", "4a", 0, 0, 0.25], ["Si", "8h", 0.3708, 0.8708, 0]], "relaxed_in": "r²SCAN", "starting_structure": "a calculated one from the Alexandria database"}, "ground_state": {"method": "r²SCAN", "program": "dft", "energy_above_hull_meV_per_atom": 43, "magnetic_order": "antiferromagnetic"}, "notes_on_the_results": {"notes": ["With 2% less and more volume (steps of 0.02 in ln V), and the shape and atoms relaxed, in the same magnetic order, the pressure changes by +2.66 and −2.45 GPa, which is a bulk modulus of 128 GPa. Each 1% of volume changes a by 0.25% and c by 0.49%.", "The integral of the spin density's size, which is 0.42 μB per atom, changes by −5.11% when squeezed and by +5.09% when stretched, so d ln m/d ln V is 2.55."]}, "run_times": {"this_property": ["r²SCAN relaxation in a fixed cell, 5 runs (32 atoms, 192 k-points, spin-polarised): from 66 s (3 steps) to 3.3 min (2 steps) on 16 vCPUs, summing to 8.9 min."]}}